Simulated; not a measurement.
{"formula": "CsAgSiO3", "space_group": "C2/m", "property": "spin–orbit splittings at the band edges", "method": {"name": "r²SCAN with spin–orbit coupling", "program": "dft", "known_error": "In our tests on 11 semiconductors with no atom heavier than tellurium, r²SCAN's split-off energies were typically 5% under the measured ones (in Carrier and Wei, arXiv:cond-mat/0403409), while its gaps are usually too narrow, and its spin splittings have had only one test against measurement (Sakano et al., arXiv:1205.3005)."}, "notes": ["The bands, and so the gap, were made self-consistent with spin–orbit coupling, with no atom moved.", "The crystal has an inversion, which with time reversal keeps every level twofold, so no band's spins are split.", "Coordinates of k are in the reciprocal axes of the conventional cell.", "The remaining notes are on the crystal's structure and ground state.", "r²SCAN puts Cu's and Ag's filled d levels too high, so such a compound's gap is typically 0.8 to 1.5 eV too narrow, and can close."], "values": {"r²SCAN_gap_without_the_coupling_eV": 2.69, "r²SCAN_gap_with_the_coupling_eV": 2.68, "valence_top_at": "zone-boundary point k = (1, 0, −0.5)", "conduction_bottom_at": "Γ", "valence_spin_splitting_meV": 0, "valence_spin_splitting_coefficient_α_eV_Å": 0, "conduction_spin_splitting_meV": 0, "conduction_spin_splitting_coefficient_α_eV_Å": 0}, "structure": {"cell": {"a": 12.446, "b": 6.106, "c": 7.696, "beta": 117.65}, "sites": [["Cs", "4i", 0.1824, 0, 0.6709], ["Ag", "4g", 0, 0.2513, 0], ["Si", "4i", 0.4666, 0, 0.6236], ["O", "4i", 0.3972, 0, 0.3752], ["O", "8j", 0.061, 0.2749, 0.2978]], "relaxed_in": "r²SCAN", "starting_structure": "a calculated one from the Alexandria database"}, "ground_state": {"method": "r²SCAN", "program": "dft", "energy_above_hull_meV_per_atom": 85, "magnetic_order": "none"}, "notes_on_the_results": {"notes": ["Without the coupling, neither edge is a threefold level that lies clear of the other bands, so no split-off energy is given."]}, "run_times": {"this_property": ["r²SCAN+SOC single point with band energies (12 atoms, 36 k-points, with a search for the band edges over many further k-points): 7 s on 16 vCPUs (AMD EPYC)."]}}